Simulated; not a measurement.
{"formula": "NdSBr", "space_group": "P2_1/c", "property": "surface energy and band edges", "of": {"face": "(1 0 0)", "termination": "Br, with Nd at 1.59 Å beneath it as cut"}, "method": {"name": "r²SCAN+rVV10 on a slab, with HSE06 for the band edges that are marked so", "program": "our DFT code", "known_error": "In our tests on ten faces, ionisation energies were on average 0.4 eV off in HSE06 and 0.8 in r²SCAN, and up to 1.1 and 1.7 too low (MgO), and seven faces' affinities 0.3 and 0.4 eV off on average, and up to 0.9 and 1.2; the surface energy is untested."}, "notes": ["The band edges are the crystal's own, and leave out the face's states in the gap.", "The cut breaks 8.2 Nd–Br (3.00 Å) bonds per nm², for the two new faces together.", "The band edges leave out the 4f levels of Nd, which may really lie in the gap and set the ionisation energy or the affinity.", "The slab is bare and stoichiometric. A learned potential (PET-OMat) chose its cut and starting positions, from which r²SCAN+rVV10 relaxed it, with its middle held. A reconstruction may have been missed.", "The remaining notes are on the crystal's structure and ground state.", "Nd is calculated as trivalent, with its 4f electrons held in the core, so their moment and levels are left out. Its PAW file is pslibrary's, regenerated with an added f projector that was set by agreement with VASP.", "The gap in r²SCAN+rVV10 is usually too narrow, but the 4f levels that are left out, above all Pr's and Tb's, can really lie inside a wide gap, and make the real one narrower still."], "values": {"surface_energy_J_per_m2": 0.42, "ionisation_energy_eV": 6.6, "electron_affinity_eV": 3.69, "ionisation_energy_hse06_eV": 6.96, "electron_affinity_hse06_eV": 3.46, "gap_at_face_eV": 2.81, "filled_surface_states_above_valence_top_eV": 0.1, "tensile_surface_stress_averaged_over_directions_N_per_m": 0.3, "outer_atoms_move_out_from_slab_middle_A": {"Br": 0.1}}, "structure": {"cell": {"a": 6.948, "b": 7.085, "c": 6.921, "beta": 99.15}, "sites": [["Nd", "4e", 0.1824, 0.036, 0.289], ["S", "4e", 0.0553, 0.7402, 0.5076], ["Br", "4e", 0.4137, 0.1126, 0.7154]], "relaxed_in": "r²SCAN+rVV10", "starting_structure": "a measured one from the Crystallography Open Database", "slab": {"atoms": 36, "thickness_A": 20.6, "surface_cell": {"a": 6.92, "b": 7.09, "gamma": 90.0}}}, "ground_state": {"method": "r²SCAN+rVV10", "program": "our DFT code", "energy_above_hull_meV_per_atom": 0, "magnetic_order_without_4f_moments": "none"}, "run_times": {"this_property": ["The learned potential PET-OMat, first guess at the structure, which DFT may not use (12 atoms): 7 s on 4 vCPUs (Intel Xeon).", "The learned potential PET-OMat, screening and relaxations of candidate slabs, 3 runs (at most 128 atoms): from 37 s (1 face) to 4.8 min (14 faces) on 16 vCPUs (AMD EPYC), summing to 6.5 min.", "Our DFT code, r²SCAN+rVV10 relaxation in a fixed cell, 7 runs (cell with vacuum): from 17 s (24 atoms, 9 k-points, 5 steps) to 33 s (24 atoms, 9 k-points, 10 steps) on 16 vCPUs (AMD EPYC), summing to 3.1 min.", "Our DFT code, r²SCAN+rVV10 single point, 7 runs: from 9 s (12 atoms, 45 k-points) to 28 s (24 atoms, 4 k-points, cell with vacuum) on 4 vCPUs (AMD EPYC), summing to 2.2 min.", "Our DFT code, r²SCAN+rVV10 single point, 6 runs (9 k-points, cell with vacuum): from 12 s (24 atoms) to 22 s (36 atoms) on 16 vCPUs (AMD EPYC), summing to 92 s.", "Our DFT code, r²SCAN+rVV10 single point with band energies, 3 runs (36 atoms, 9 k-points, cell with vacuum): from 35 s (bands at 16 k-points) to 49 s (bands at 20 k-points) on 16 vCPUs (AMD EPYC), summing to 2.1 min.", "Our DFT code, r²SCAN+rVV10 single point with band energies, 2 runs (12 atoms, bands at 1 k-point): 9 s (3×3×3 k-mesh) and 10 s (36 k-points) on 4 vCPUs (AMD EPYC).", "Our DFT code, HSE06 single point with band energies (12 atoms, 36 k-points, bands at 4 k-points): 2.5 min on 16 vCPUs (AMD EPYC).", "Our DFT code, HSE06 single point, 3 runs (24 atoms, 4 k-points, cell with vacuum): 3.0 to 7.9 min each on 16 vCPUs (AMD EPYC), summing to 18 min.", "Together these used 9.1 vCPU-hours.", "These runs were for 4 cuts of its faces together."]}}